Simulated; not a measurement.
{"formula": "La2ScZn3Ga4", "space_group": "P-4m2", "property": "relaxed structure and formation energy", "method": {"name": "r²SCAN", "program": "dft", "known_error": "On alloys and other crystals with few anions or none in our tests, it missed measured formation enthalpies by 0.05 eV per atom and volumes by 1.5% on average. Its competing phases and elements may have used any of our builds. Put on one zero, their energies agreed within 0.13 meV per atom in nine of ten, but about one magnetic run in fifty ended in another state."}, "notes": ["A learned potential took the relaxation's first steps, and DFT finished it. No distortion of lower symmetry was looked for, except any that an order of spins or orbitals brings, so the crystal may be unstable against one.", "The hull is built from a list of measured and predicted phases of these elements, in the same method. Most of those were relaxed by a learned potential and then loosely by DFT, which in a few left the potential's cell as it was.", "In our tests the cohesive energies of 22 transition metals missed by 0.4 eV per atom on average, and a compound carries its elements' errors in proportion.", "The states at the Fermi level are averaged over about 0.1 eV.", "A label such as Zn1 counts that element's sites, in the structure's order.", "Our list of phases has no other structure of this formula, so none was compared."], "structure": {"cell": {"a": 4.335, "c": 11}, "sites": [["La", "2g", 0, 0.5, 0.2625], ["Sc", "1a", 0, 0, 0], ["Zn", "1b", 0.5, 0.5, 0], ["Zn", "2g", 0, 0.5, 0.6275], ["Ga", "1c", 0.5, 0.5, 0.5], ["Ga", "1d", 0, 0, 0.5], ["Ga", "2g", 0, 0.5, 0.8529]], "relaxed_in": "r²SCAN", "before_relaxation": {"source": "a calculated one from the Alexandria database", "space_group": "P-4m2", "cell": {"a": 4.366, "c": 11.054}, "sites": [["La", "2g", 0, 0.5, 0.263], ["Sc", "1a", 0, 0, 0], ["Zn", "1b", 0.5, 0.5, 0], ["Zn", "2g", 0, 0.5, 0.6272], ["Ga", "1c", 0.5, 0.5, 0.5], ["Ga", "1d", 0, 0, 0.5], ["Ga", "2g", 0, 0.5, 0.8523]]}}, "values": {"formation_energy_eV_per_atom": -0.576, "energy_above_hull_meV_per_atom": 75, "cohesive_energy_eV_per_atom": 3.34, "band_gap_eV": 0.0, "states_at_fermi_level_per_eV_per_atom": 0.32, "unenhanced_sommerfeld_coefficient_mJ_per_K2_per_mol_of_atoms": 0.76, "density_g_per_cm3": 6.41, "volume_Å3_per_atom": 20.67, "magnetic_order": "none", "dimensions_of_bonding": 3, "is_polar": false, "nearest_neighbours_Å": {"Zn–Ga": 2.48, "Sc–Ga": 2.71, "La–Zn": 3.3}, "neighbours": {"La": "6 Zn (4 at 3.30 and 2 at 3.61 Å), 8 Ga (4 at 3.32 and 4 at 3.39 Å) and 2 Sc at 3.61 Å", "Sc": "4 Ga at 2.71 Å, 4 Zn at 3.07 Å and 4 La at 3.61 Å [distorted cuboctahedron]", "Zn1": "4 Ga at 2.71 Å, 4 Sc at 3.07 Å and 4 La at 3.61 Å [distorted cuboctahedron]", "Zn2": "5 Ga (1 at 2.48 and 4 at 2.58 Å) and 4 La at 3.30 Å", "Ga1 and Ga2": "4 Zn at 2.58 Å, 4 Ga at 3.07 Å and 4 La at 3.39 Å [distorted cuboctahedron]", "Ga3": "3 Zn (1 at 2.48 and 2 at 2.71 Å), 2 Sc at 2.71 Å and 4 La at 3.32 Å"}, "lowest_mixture_of_other_formulas": [{"formula": "LaGa2", "space_group": "P6/mmm", "share_of_atoms": 0.3, "formation_energy_eV_per_atom": -0.819, "structure_is_from": "the Materials Project"}, {"formula": "LaScZn2Ga2", "space_group": "P-3m1", "share_of_atoms": 0.3, "formation_energy_eV_per_atom": -0.63, "structure_is_from": "Alexandria"}, {"formula": "LaZn3Ga", "space_group": "I4mm", "share_of_atoms": 0.25, "formation_energy_eV_per_atom": -0.495, "structure_is_from": "Alexandria"}, {"formula": "ScZnGa", "space_group": "P6_3mc", "share_of_atoms": 0.15, "formation_energy_eV_per_atom": -0.617, "structure_is_from": "our own calculations"}], "energy_above_that_mixture_meV_per_atom": 75}, "notes_on_the_results": {"notes": ["The formation energy is relative to double hcp La, hcp Sc (ferromagnetic in r²SCAN, unlike the real metal; the moments lower that metal by about 40 meV per Sc atom), hcp Zn and α-Ga.", "No lower state came from starting with parallel or opposed spins."]}, "run_times": {"relaxation_and_ground_state": ["The learned potential PET-MAD, first guess at the structure, which DFT may not use (10 atoms): 11 s on 4 vCPUs (Intel Xeon).", "r²SCAN single point, 8 runs: from 10 s (10 atoms, 144 k-points, light settings) to 31 s (20 atoms, 72 k-points, spin-polarised, light settings) on 4 vCPUs (AMD EPYC), summing to 2.9 min.", "r²SCAN single point (20 atoms, 72 k-points, spin-polarised, light settings): 15 s on 16 vCPUs (AMD EPYC).", "r²SCAN relaxation (10 atoms, 196 k-points, 4 steps): 10 s on 16 vCPUs (AMD EPYC).", "r²SCAN single point with band energies (10 atoms, 256 k-points, bands at 121 k-points): 15 s on 16 vCPUs (AMD EPYC).", "Together these used 23 vCPU-minutes."]}}